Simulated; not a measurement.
{"formula": "CaPdPb", "space_group": "P-62m", "property": "phonon-limited electrical resistivity", "method": {"name": "Harmonic phonons and their coupling to the electrons by linear response in PBEsol, with spin–orbit coupling, and then the Boltzmann equation, whose result our own script scales to the converged plasma energy", "program": "dft", "known_error": "In our tests on 16 heavy metals it gave 0.6 to 1.3 times the measured resistivities, and typically 0.85 times."}, "notes": ["The mesh of phonons stands for a supercell 11 Å wide. The electrons' smearing of 0.4 eV, with which the phonons were calculated, can hide a weak charge-density wave. For the sums over the Fermi surface, the phonons and their coupling were interpolated onto a much denser mesh.", "The resistivity that is given without an axis is the inverse of the conductivity's mean over directions, the mean free path is a mean too, and the plasma energy a root mean square.", "In our tests on 19 superconductors, which were without spin–orbit coupling, λ in PBEsol missed the value inferred from experiment by a factor of 1.4 on average.", "It's in PBEsol since we don't run r²SCAN's linear response with spin–orbit coupling.", "The remaining notes are on the crystal's structure and ground state.", "A real form can lie above another if it is made at high pressure or temperature. DFT can also misrank two forms, as r²SCAN puts rutile above anatase, and hcp Co above bcc."], "caution": "Some of these results are doubtful; see the notes after them.", "values": {"resistivity_300K_microohm_cm": 44, "resistivity_by_axis_300K_microohm_cm": {"a": 43, "c": 46}, "resistivity_rise_300K_percent_per_K": 0.34, "resistivity_77K_microohm_cm": 9.4, "resistivity_of_8nm_wire_along_best_of_three_axes_300K_microohm_cm": 63, "current_weighted_mean_free_path_300K_nm": 6.5, "drude_lifetime_300K_fs": 12, "electronic_thermal_conductivity_by_wiedemann_franz_300K_W_per_m_K": 17, "plasma_energy_eV": 3.1, "plasma_energy_by_axis_eV": {"a": 3.0, "c": 3.2}, "root_mean_square_fermi_speed_1e6_m_per_s": 0.46, "states_of_both_spins_at_fermi_level_per_eV_per_atom": 0.39, "electron_phonon_coupling_lambda": 0.32, "transport_electron_phonon_coupling": 0.35, "phonon_energy_below_which_half_of_the_transport_coupling_lies_meV": 8.4, "phonon_energy_below_which_half_of_the_resistivity_at_77K_lies_meV": 7.6}, "structure": {"cell": {"a": 7.925, "c": 3.842}, "sites": [["Ca", "3f", 0.3977, 0, 0], ["Pd", "1a", 0, 0, 0], ["Pd", "2d", "1/3", "2/3", 0.5], ["Pb", "3g", 0.7283, 0, 0.5]], "relaxed_in": "r²SCAN", "starting_structure": "a measured one from the Crystallography Open Database"}, "ground_state": {"method": "r²SCAN", "program": "dft", "energy_above_hull_meV_per_atom": 6, "magnetic_order": "none"}, "notes_on_the_results": {"notes": ["The values aren't for the structure given, but for the one to which it relaxes again in PBEsol without spin–orbit coupling, where its volume is 2.7% smaller.", "The density of states is averaged over much less than 0.1 eV, and a mean over that range differs from it.", "In μΩ cm, the resistivity is 1207 times the transport coupling, λ_tr, over the square of the plasma energy in eV, times 0.98 for how fully 300 K excites the phonons, and times 1.03 for the rest: the current favours the states that scatter least, and the bands change within kT of the Fermi level. The rise with temperature and the value at 77 K are by Ziman's formula, which at 77 K lay 10 to 80% above the full Boltzmann equation in our tests.", "The wire is a square one along c, the best of three directions at right angles, whose walls scatter every electron diffusely. Wires in other directions may differ: in our two tests on cubic metals, they gave up to 7% more in NiAl, and about twice as much in ReO₃.", "The mean free path isn't scaled to the converged plasma energy, and its convergence with the mesh for the Fermi surface wasn't checked. With an eighth of the points on the mesh for the Fermi surface, the resistivity comes out within 1%, and the wire's differs by 1%. The full mesh's density of states is within 3% of the converged one. The phonons' own mesh wasn't refined. At q = (0, 0, 0.5) and q = (0.5, 0, 0.5) in the reciprocal axes of the cell that is given, where a distortion would double the primitive cell, the phonons are merely interpolated, so an instability there could be missed.", "The remaining notes are on the crystal's structure and ground state.", "The crystal lies 6 meV per atom above another structure of this formula, one from the Materials Project in space group Pnma."]}, "run_times": {"this_property": ["PBEsol single point, 2 runs (9 atoms): 11 s (54 k-points) and 19 s (637 k-points) on 4 vCPUs (Intel Xeon).", "PBEsol relaxation (9 atoms, 250 k-points, 4 steps): 21 s on 4 vCPUs (Intel Xeon).", "PBEsol relaxation (9 atoms, 637 k-points, 6 steps): 24 s on 16 vCPUs (Intel Xeon).", "PBEsol+SOC DFPT electron–phonon coupling with its ground state, Boltzmann resistivity and Eliashberg equations (9 atoms, 324 k-points, 12-point q-mesh, 6,144-point fine k- and q-mesh): 33 min on 60 vCPUs (Intel Xeon).", "Together these used 33 vCPU-hours."]}}